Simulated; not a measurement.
{"formula": "Rb2AgVSe4", "space_group": "Fddd", "property": "lattice thermal conductivity", "of": {"temperature_K": 300}, "method": {"name": "the phonons' Boltzmann equation with three-phonon, four-phonon and isotope scattering, and wave-like tunnelling between branches, on forces from r²SCAN+rVV10", "program": "The DFT code, phono3py 4.13 and FourPhonon 1.3, with our own scripts for the force constants", "known_error": "In our test of r²SCAN near 300 K on 7 crystals with such strongly damped phonons, it was typically a factor of 1.4 from the measured value, and mostly too low."}, "notes": ["The conductivity is a mean over directions, for the perfect lattice as it is at 0 K, whether or not that survives to this temperature.", "The force constants were fitted to the forces in 86 randomly displaced supercells, with Born charges found by perturbation theory with r²SCAN.", "The strongest bonds set the cubic forces' share, which says little of a loosely held atom.", "The carriers' medians are weighted by the heat that each mode carries, and that of the free path needn't be the product of the other two. These medians follow whichever modes still carry the heat, so more scattering can raise them.", "The carriers' speed along a direction is only its part that way, and the figures that name no direction are of the mean.", "Branches are counted from the lowest at each wavevector.", "The phonons' mesh has 540 wavevectors, and a listed mode's share of the heat is that of all its equivalent wavevectors together. The modes nearest Γ also stand for the longer waves that the mesh misses, so their shares, and those of the lowest frequencies, depend on the mesh. The four-phonon rates are sampled at random, so the lifetime and share of a mode that is scattered mostly that way can be far off.", "Tunnelling between branches is in the conductivity, and is left out of the shares of the heat and of the medians.", "Wavevectors q are in the reciprocal axes of the conventional cell.", "The remaining notes are on the crystal's structure and ground state.", "r²SCAN+rVV10 puts Cu's and Ag's filled d levels too high, so such a compound's gap is typically 0.6 to 1.1 eV too narrow, and can close."], "caution": "Some of these results are doubtful; see the notes after them.", "structure": {"origin_choice": 2, "cell": {"a": 5.973, "b": 13.63, "c": 23.677}, "sites": [["Rb", "16g", 0.125, 0.125, 0.4429], ["Ag", "8a", 0.125, 0.125, 0.125], ["V", "8b", 0.125, 0.125, 0.625], ["Se", "32h", 0.0843, 0.2745, 0.9327]], "relaxed_in": "r²SCAN+rVV10", "starting_structure": "a measured one from the Crystallography Open Database"}, "values": {"conductivity_W_per_m_K": 0.43, "conductivity_by_axis_W_per_m_K": {"a": 0.64, "b": 0.32, "c": 0.33}, "isotopically_pure_conductivity_W_per_m_K": 0.43, "conductivity_in_100_nm_grains_W_per_m_K": 0.38, "conductivity_by_axis_within_one_100_nm_grain_W_per_m_K": {"a": 0.57, "b": 0.28, "c": 0.29}, "frequency_below_which_heat_is_carried_in_100_nm_grains_cm-1": {"50%": 27, "90%": 88}, "percent_of_heat_by_the_lowest_three_branches_in_100_nm_grains": 45, "lattice_thermal_diffusivity_mm2_per_s": 0.33, "isochoric_heat_capacity_MJ_per_m3_K": 1.31, "heat_carriers": {"median_free_path_nm": 7.3, "median_speed_km_per_s": 1.3, "median_lifetime_ps": 4.5, "percent_of_heat_capacity_that_carries_half_the_heat": 0.95}, "heat_carriers_along_the_best_direction": {"median_speed_km_per_s": 1.1, "median_lifetime_ps": 3.3, "percent_of_heat_capacity_that_carries_half_the_heat": 0.91}, "heat_carriers_along_the_worst_direction": {"median_speed_km_per_s": 0.89, "median_lifetime_ps": 5.7, "percent_of_heat_capacity_that_carries_half_the_heat": 0.48}, "frequency_below_which_heat_is_carried_cm-1": {"50%": 24, "90%": 82}, "percent_of_heat_by_frequency_cm-1": {"0 to 20": 40, "20 to 40": 30, "40 to 60": 12, "60 to 80": 7, "80 to 100": 4, "100 to 120": 3, "over 120": 3}, "percent_of_heat_by_branch": {"1": 25, "2": 18, "3": 7, "4": 10, "5": 6, "6": 3, "7 to 48": 30}, "modes_that_carry_the_most_heat": [{"branch": 4, "at": "q = (1/9, 0, 0)", "equivalent_wavevectors": 2, "frequency_cm-1": 22, "speed_km_per_s": 3.4, "lifetime_ps": 12, "percent_of_heat": 3.3}, {"branch": 1, "at": "q = (1/9, 0, 0)", "equivalent_wavevectors": 2, "frequency_cm-1": 7, "speed_km_per_s": 1.3, "lifetime_ps": 81, "percent_of_heat": 3.2}, {"branch": 2, "at": "q = (1/9, 0, 1/3)", "equivalent_wavevectors": 4, "frequency_cm-1": 13, "speed_km_per_s": 1.8, "lifetime_ps": 26, "percent_of_heat": 3.1}, {"branch": 2, "at": "q = (1/9, 1/5, 1/3)", "equivalent_wavevectors": 8, "frequency_cm-1": 15, "speed_km_per_s": 1.6, "lifetime_ps": 19, "percent_of_heat": 2.9}, {"branch": 1, "at": "q = (1/9, 1/5, 0)", "equivalent_wavevectors": 4, "frequency_cm-1": 10, "speed_km_per_s": 1.4, "lifetime_ps": 36, "percent_of_heat": 2.5}, {"branch": 1, "at": "q = (0, 0, 1/3)", "equivalent_wavevectors": 2, "frequency_cm-1": 5, "speed_km_per_s": 1.0, "lifetime_ps": 140, "percent_of_heat": 2.2}, {"branch": 1, "at": "q = (0, 1/5, 1/3)", "equivalent_wavevectors": 4, "frequency_cm-1": 9, "speed_km_per_s": 1.4, "lifetime_ps": 39, "percent_of_heat": 2.1}, {"branch": 3, "at": "q = (0, 0, 1/3)", "equivalent_wavevectors": 2, "frequency_cm-1": 12, "speed_km_per_s": 2.5, "lifetime_ps": 20, "percent_of_heat": 2.1}], "heat_capacity_weighted_anharmonic_linewidth_percent_of_frequency": 6.3, "cubic_forces_at_classical_thermal_displacements_percent_of_harmonic": 22, "four_phonon_percent_of_heat_carrying_phonons_scattering": 28, "tunnelling_percent_of_conductivity": 28}, "ground_state": {"method": "r²SCAN+rVV10", "program": "dft", "energy_above_hull_meV_per_atom": 0, "magnetic_order": "none"}, "notes_on_the_results": {"notes": ["The conductivity would be 38% higher without four-phonon scattering, and 1% higher in the relaxation-time approximation.", "Our own correction for the longest sound waves, which phono3py's mesh samples poorly, gives 9% of the conductivity.", "The grains' walls are taken to scatter every phonon. The conductivity in grains includes 0.12 W/(m K) of tunnelling, which was calculated again with the walls' scattering added to the modes' widths. The values by axis within one grain include tunnelling.", "Tunnelling isn't calculated again for the mean values without four-phonon scattering and with one isotope of each element, but is held at 0.12 W/(m K).", "By the fitted force constants, the lowest optical mode at Γ is 14 cm⁻¹, with 60% of its kinetic energy on Rb and 40% on Se; and the lowest mode of the waves that double the cell, at the zone-boundary point q = (0, 0, 1), is 11 cm⁻¹, with 49% of its kinetic energy on Se, 26% on Rb and 17% on Ag. Under 40 cm⁻¹ the fit can be off by tens of cm⁻¹, and can hide a weak instability. A mode can be low because its atoms are heavy, so these shares needn't show which atom is held most loosely.", "At 300 K its phonons are strongly damped. Heat then also shifts their frequencies, which is left out, and can change the value by a third or more.", "A separate calculation of its harmonic spectrum, by frozen waves, found no imaginary mode at its own wavevectors."]}, "run_times": {"this_property": ["Drawing of randomly displaced supercells: 1 s on 4 vCPUs (Intel Xeon).", "r²SCAN+rVV10 single point, 90 runs: from 10 s (48 atoms, 2×2×2 k-mesh) to 70 s (80 atoms, 12 k-points) on 16 vCPUs (AMD EPYC), summing to 43 min.", "r²SCAN DFPT permittivity and Born charges with their ground state (16 atoms, 81 k-points, further k-points of its own for the field's response): 46 s on 16 vCPUs (AMD EPYC).", "phono3py and FourPhonon, phonon Boltzmann transport with three-phonon scattering and randomly sampled four-phonon processes, after a fit of force constants to given forces (16 atoms, 540 three-phonon q-points): 4.2 min on 16 vCPUs (AMD EPYC).", "Together these used 13 vCPU-hours."]}}